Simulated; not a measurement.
{"formula": "Ni8PtAs2", "space_group": "Cm", "property": "relaxed structure and formation energy", "method": {"name": "r²SCAN", "program": "dft", "known_error": "On alloys and other crystals with few anions or none in our tests, it missed measured formation enthalpies by 0.05 eV per atom and volumes by 1.5% on average. Its competing phases and elements may have used any of our builds. Put on one zero, their energies agreed within 0.13 meV per atom in nine of ten, but about one magnetic run in fifty ended in another state."}, "notes": ["A learned potential took the relaxation's first steps, and DFT finished it. No distortion of lower symmetry was looked for, except any that an order of spins or orbitals brings, so the crystal may be unstable against one.", "The values with spin–orbit coupling rest on a further run, with no atom moved. All the others leave it out.", "The hull is built from a list of measured and predicted phases of these elements, in the same method. Most of those were relaxed by a learned potential and then loosely by DFT, which in a few left the potential's cell as it was.", "In our tests the cohesive energies of 22 transition metals missed by 0.4 eV per atom on average, and a compound carries its elements' errors in proportion.", "The states at the Fermi level are averaged over about 0.1 eV.", "A label such as Ni1 counts that element's sites, in the structure's order.", "The formation energy is relative to ferromagnetic fcc Ni, fcc Pt and black As (not its usual form).", "Our list of phases has no other structure of this formula, so none was compared."], "structure": {"cell": {"a": 6.288, "b": 11.827, "c": 4.251, "beta": 123.67}, "sites": [["Ni", "2a", 0, 0, 0], ["Ni", "2a", 0.2413, 0, 0.7151], ["Ni", "4b", 0.1171, 0.3832, 0.9761], ["Ni", "4b", 0.2896, 0.1793, 0.1059], ["Ni", "4b", 0.3091, 0.3109, 0.6387], ["Pt", "2a", 0.538, 0, 0.4232], ["As", "4b", 0.0461, 0.1586, 0.3697]], "relaxed_in": "r²SCAN", "before_relaxation": {"source": "a calculated one from the Alexandria database", "space_group": "Cm", "cell": {"a": 6.373, "b": 11.998, "c": 4.292, "beta": 124.06}, "sites": [["Ni", "2a", 0, 0, 0], ["Ni", "2a", 0.24, 0, 0.715], ["Ni", "4b", 0.1108, 0.3814, 0.9696], ["Ni", "4b", 0.2903, 0.1791, 0.1134], ["Ni", "4b", 0.3079, 0.3106, 0.6397], ["Pt", "2a", 0.5394, 0, 0.4234], ["As", "4b", 0.0432, 0.1582, 0.3704]]}}, "values": {"formation_energy_eV_per_atom": -0.071, "energy_above_hull_meV_per_atom": 101, "cohesive_energy_eV_per_atom": 4.49, "band_gap_eV": 0.0, "states_at_fermi_level_per_eV_per_atom": 0.83, "unenhanced_sommerfeld_coefficient_mJ_per_K2_per_mol_of_atoms": 1.96, "density_g_per_cm3": 10.28, "volume_Å3_per_atom": 11.96, "magnetic_order": "none", "formation_energy_with_spin_orbit_eV_per_atom": -0.072, "band_gap_with_spin_orbit_eV": 0.0, "states_at_fermi_level_with_spin_orbit_per_eV_per_atom": 0.86, "dimensions_of_bonding": 3, "is_polar": true, "nearest_neighbours_Å": {"Ni–As": 2.28, "Ni–Pt": 2.51}, "neighbours": {"Ni1": "2 As at 2.36 Å, 8 Ni at 2.41 to 2.73 Å and 2 Pt at 2.56 and 2.82 Å", "Ni2": "2 As at 2.28 Å, 6 Ni (3 at 2.41, 1 at 2.54 and 2 at 2.61 Å) and 2 Pt at 2.51 and 2.75 Å", "Ni3": "1 As at 2.31 Å, 8 Ni at 2.41 to 2.83 Å and 2 Pt at 2.53 and 2.61 Å [1 more As at 3.09 Å]", "Ni4": "3 As (1 at 2.35, 1 at 2.36 and 1 at 2.62 Å), 8 Ni at 2.52 to 2.76 Å and 1 Pt at 2.53 Å", "Ni5": "3 As (1 at 2.28, 1 at 2.35 and 1 at 2.62 Å), 8 Ni at 2.48 to 2.83 Å and 1 Pt at 2.65 Å", "Pt": "12 Ni at 2.51 to 2.82 Å", "As": "9 Ni at 2.28 to 2.62 Å"}, "lowest_mixture_of_other_formulas": [{"formula": "Ni12As5", "space_group": "I4/m", "share_of_atoms": 0.618, "formation_energy_eV_per_atom": -0.224, "structure_is_by_analogy": true}, {"formula": "Ni3Pt", "space_group": "Pm-3m", "share_of_atoms": 0.364, "formation_energy_eV_per_atom": -0.09, "structure_is_from": "the Materials Project"}, {"formula": "Ni", "share_of_atoms": 0.018}], "energy_above_that_mixture_meV_per_atom": 101}, "notes_on_the_results": {"notes": ["Through their 2 As, Ni1 and Ni2 each share an edge with 1 Ni, and corners with 14 Ni (Ni–As–Ni 63 to 164°). Through its 1 As, Ni3 shares corners with 8 Ni (Ni–As–Ni 60 to 140°). Through their 3 As, Ni4 and Ni5 each share edges with 3 Ni, and corners with 18 Ni (Ni–As–Ni 60 to 167°). That count leaves out Pt.", "No lower state came from starting with parallel or opposed spins. The first, coarse run had moments, which died in the relaxation."]}, "run_times": {"relaxation_and_ground_state": ["The learned potential PET-OMat, first guess at the structure, which DFT may not use (11 atoms): 8 s on 4 vCPUs (AMD EPYC).", "r²SCAN single point, 3 runs (11 atoms): from 42 s (240 k-points, light settings) to 62 s (72 k-points, spin-polarised) on 4 vCPUs (Intel Xeon), summing to 2.5 min.", "r²SCAN single point, 9 runs: from 17 s (11 atoms, 735 k-points) to 70 s (22 atoms, 120 k-points, spin-polarised, light settings) on 16 vCPUs, summing to 5.6 min.", "r²SCAN relaxation, 2 runs (11 atoms, 288 k-points, spin-polarised, 6 steps): 83 to 87 s each on 16 vCPUs (Intel Xeon).", "r²SCAN single point with band energies (11 atoms, 336 k-points, bands at 524 k-points): 72 s on 16 vCPUs (Intel Xeon).", "r²SCAN single point with density of states (11 atoms, 144 k-points, 1,152-point k-mesh for the density of states): 15 s on 16 vCPUs (AMD EPYC).", "r²SCAN+SOC single point with density of states (11 atoms, 144 k-points, 1,152-point k-mesh for the density of states): 60 s on 16 vCPUs (AMD EPYC).", "Together these used 3.1 vCPU-hours."]}}